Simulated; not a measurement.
{"formula": "NbC", "space_group": "Fm-3m", "property": "optical phonons", "units": {"highest phonon at Γ without LO–TO splitting": "cm⁻¹", "highest phonon at Γ with LO–TO splitting": "cm⁻¹", "TO phonon at Γ": "cm⁻¹", "LO phonon at Γ": "cm⁻¹"}, "notes": ["The starting structure is a measured one from the Crystallography Open Database, with 2 atoms in the primitive cell.", "Each ground state has the lowest of a few collinear magnetic orders, which needn't be the real crystal's.", "A method without structure_from relaxed the crystal itself. Its time sums all of its runs on this crystal, with any search of magnetic orders. A method with structure_from starts from that ground state, whose runs its time leaves out, and so does one with relaxed_again_from, which then relaxes the crystal by its own method. Runs on elements and free atoms, which many crystals share, are mostly left out too. Machines differ, so like runs' times can differ severalfold. K-points are counted before symmetry."], "calculated": {"learned potentials": [{"method": "PET-MAD, harmonic, on a structure that the potential relaxed and DFT didn't", "program": "the learned potential PET-MAD", "relaxed_again_from": "r²SCAN", "calculation": "harmonic phonons in a learned potential", "caution": "Some of these results are doubtful; see the notes after them.", "values": {"highest phonon at Γ without LO–TO splitting": 411, "TO phonon at Γ": 411}, "vCPU_hours": 0.031, "longest_run": "phonopy, phonon spectrum and thermal properties from given force constants (2 atoms): 2 s on 4 vCPUs (AMD EPYC)", "notes_on_the_results": {"notes": ["Stability: there are imaginary modes at 6 of the 11 wavevectors that were calculated.", "With every imaginary mode, which is 24.9% of all, taken as a real one of the same size, the sums over the zone give a mean frequency of 247 cm⁻¹, a zero-point energy of 46.0 meV per atom, and at 298 K an entropy of 34.2 and a heat capacity of 21.1 J/(K·mol of atoms)."]}}, {"method": "PET-OMAD, harmonic, on a structure that the potential relaxed and DFT didn't", "program": "the learned potential PET-OMAD", "relaxed_again_from": "r²SCAN", "calculation": "harmonic phonons in a learned potential", "values": {"highest phonon at Γ without LO–TO splitting": 519, "TO phonon at Γ": 519}, "vCPU_hours": 0.023, "longest_run": "phonopy, phonon spectrum and thermal properties from given force constants (2 atoms): 2 s on 4 vCPUs (AMD EPYC)"}, {"method": "PET-OMat, harmonic, on a structure that the potential relaxed and DFT didn't", "program": "the learned potential PET-OMat", "relaxed_again_from": "r²SCAN", "calculation": "harmonic phonons in a learned potential", "values": {"highest phonon at Γ without LO–TO splitting": 477, "TO phonon at Γ": 477}, "vCPU_hours": 0.027, "longest_run": "phonopy, phonon spectrum and thermal properties from given force constants (2 atoms): 2 s on 4 vCPUs (AMD EPYC)"}], "the local density approximation": [{"method": "LDA", "program": "our DFT code", "structure_from": "LDA", "calculation": "lattice dynamics at Γ", "qualified_as": {"highest phonon at Γ with LO–TO splitting": "the same as without the splitting, since it is a metal in LDA", "LO phonon at Γ": "the same as its TO mode, since it is a metal in this method"}, "values": {"highest phonon at Γ without LO–TO splitting": 551, "highest phonon at Γ with LO–TO splitting": 551, "TO phonon at Γ": 551, "LO phonon at Γ": 551}, "vCPU_hours": 0.052, "longest_run": "Our DFT code, LDA DFPT Γ-point phonons with their ground state (2 atoms, 21×21×21 k-mesh): 47 s on 4 vCPUs (Intel Xeon)"}], "GGAs": [{"method": "AM05", "program": "VASP 6.6.1", "structure_from": "AM05", "calculation": "lattice dynamics at Γ", "qualified_as": {"highest phonon at Γ with LO–TO splitting": "the same as without the splitting, since it is a metal in AM05", "LO phonon at Γ": "the same as its TO mode, since it is a metal in this method"}, "values": {"highest phonon at Γ without LO–TO splitting": 545, "highest phonon at Γ with LO–TO splitting": 545, "TO phonon at Γ": 545, "LO phonon at Γ": 545}}, {"method": "BLYP", "program": "our DFT code", "structure_from": "BLYP", "calculation": "lattice dynamics at Γ", "qualified_as": {"highest phonon at Γ with LO–TO splitting": "the same as without the splitting, since it is a metal in BLYP", "LO phonon at Γ": "the same as its TO mode, since it is a metal in this method"}, "values": {"highest phonon at Γ without LO–TO splitting": 473, "highest phonon at Γ with LO–TO splitting": 473, "TO phonon at Γ": 473, "LO phonon at Γ": 473}, "vCPU_hours": 0.041, "longest_run": "Our DFT code, BLYP DFPT Γ-point phonons with their ground state (2 atoms, 20×20×20 k-mesh): 37 s on 4 vCPUs (Intel Xeon)"}, {"method": "PBE", "program": "our DFT code", "structure_from": "PBE", "calculation": "lattice dynamics at Γ", "qualified_as": {"highest phonon at Γ with LO–TO splitting": "the same as without the splitting, since it is a metal in PBE", "LO phonon at Γ": "the same as its TO mode, since it is a metal in this method"}, "values": {"highest phonon at Γ without LO–TO splitting": 517, "highest phonon at Γ with LO–TO splitting": 517, "TO phonon at Γ": 517, "LO phonon at Γ": 517}, "vCPU_hours": 0.053, "longest_run": "Our DFT code, PBE DFPT Γ-point phonons with their ground state (2 atoms, 21×21×21 k-mesh): 48 s on 4 vCPUs (Intel Xeon)"}, {"method": "PBEsol", "program": "our DFT code", "structure_from": "PBEsol", "calculation": "lattice dynamics at Γ", "qualified_as": {"highest phonon at Γ with LO–TO splitting": "the same as without the splitting, since it is a metal in PBEsol", "LO phonon at Γ": "the same as its TO mode, since it is a metal in this method"}, "values": {"highest phonon at Γ without LO–TO splitting": 541, "highest phonon at Γ with LO–TO splitting": 541, "TO phonon at Γ": 541, "LO phonon at Γ": 541}, "vCPU_hours": 0.05, "longest_run": "Our DFT code, PBEsol DFPT Γ-point phonons with their ground state (2 atoms, 21×21×21 k-mesh): 45 s on 4 vCPUs (Intel Xeon)"}, {"method": "revPBE", "program": "our DFT code", "structure_from": "revPBE", "calculation": "lattice dynamics at Γ", "qualified_as": {"highest phonon at Γ with LO–TO splitting": "the same as without the splitting, since it is a metal in revPBE", "LO phonon at Γ": "the same as its TO mode, since it is a metal in this method"}, "values": {"highest phonon at Γ without LO–TO splitting": 508, "highest phonon at Γ with LO–TO splitting": 508, "TO phonon at Γ": 508, "LO phonon at Γ": 508}, "vCPU_hours": 0.052, "longest_run": "Our DFT code, revPBE DFPT Γ-point phonons with their ground state (2 atoms, 21×21×21 k-mesh): 47 s on 4 vCPUs (Intel Xeon)"}, {"method": "RPBE", "program": "our DFT code", "structure_from": "RPBE", "calculation": "lattice dynamics at Γ", "qualified_as": {"highest phonon at Γ with LO–TO splitting": "the same as without the splitting, since it is a metal in RPBE", "LO phonon at Γ": "the same as its TO mode, since it is a metal in this method"}, "values": {"highest phonon at Γ without LO–TO splitting": 505, "highest phonon at Γ with LO–TO splitting": 505, "TO phonon at Γ": 505, "LO phonon at Γ": 505}, "vCPU_hours": 0.046, "longest_run": "Our DFT code, RPBE DFPT Γ-point phonons with their ground state (2 atoms, 21×21×21 k-mesh): 41 s on 4 vCPUs (Intel Xeon)"}], "GGAs with dispersion forces": [{"method": "BEEF-vdW", "program": "VASP 6.6.1", "structure_from": "BEEF-vdW", "calculation": "lattice dynamics at Γ", "qualified_as": {"highest phonon at Γ with LO–TO splitting": "the same as without the splitting, since it is a metal in BEEF-vdW", "LO phonon at Γ": "the same as its TO mode, since it is a metal in this method"}, "values": {"highest phonon at Γ without LO–TO splitting": 514, "highest phonon at Γ with LO–TO splitting": 514, "TO phonon at Γ": 514, "LO phonon at Γ": 514}}, {"method": "optB86b-vdW", "program": "VASP 6.6.1", "structure_from": "optB86b-vdW", "calculation": "lattice dynamics at Γ", "qualified_as": {"highest phonon at Γ with LO–TO splitting": "the same as without the splitting, since it is a metal in optB86b-vdW", "LO phonon at Γ": "the same as its TO mode, since it is a metal in this method"}, "values": {"highest phonon at Γ without LO–TO splitting": 530, "highest phonon at Γ with LO–TO splitting": 530, "TO phonon at Γ": 530, "LO phonon at Γ": 530}}, {"method": "optB88-vdW", "program": "VASP 6.6.1", "structure_from": "optB88-vdW", "calculation": "lattice dynamics at Γ", "qualified_as": {"highest phonon at Γ with LO–TO splitting": "the same as without the splitting, since it is a metal in optB88-vdW", "LO phonon at Γ": "the same as its TO mode, since it is a metal in this method"}, "values": {"highest phonon at Γ without LO–TO splitting": 513, "highest phonon at Γ with LO–TO splitting": 513, "TO phonon at Γ": 513, "LO phonon at Γ": 513}}, {"method": "PBE+D3", "program": "our DFT code", "structure_from": "PBE+D3", "calculation": "lattice dynamics at Γ", "qualified_as": {"highest phonon at Γ with LO–TO splitting": "the same as without the splitting, since it is a metal in PBE+D3", "LO phonon at Γ": "the same as its TO mode, since it is a metal in this method"}, "values": {"highest phonon at Γ without LO–TO splitting": 542, "highest phonon at Γ with LO–TO splitting": 542, "TO phonon at Γ": 542, "LO phonon at Γ": 542}, "vCPU_hours": 0.02, "longest_run": "Our DFT code, PBE+D3 DFPT Γ-point phonons with their ground state (2 atoms, 21×21×21 k-mesh): 18 s on 4 vCPUs (Intel Xeon)"}, {"method": "rev-vdW-DF2", "program": "VASP 6.6.1", "structure_from": "rev-vdW-DF2", "calculation": "lattice dynamics at Γ", "qualified_as": {"highest phonon at Γ with LO–TO splitting": "the same as without the splitting, since it is a metal in rev-vdW-DF2", "LO phonon at Γ": "the same as its TO mode, since it is a metal in this method"}, "values": {"highest phonon at Γ without LO–TO splitting": 529, "highest phonon at Γ with LO–TO splitting": 529, "TO phonon at Γ": 529, "LO phonon at Γ": 529}}, {"method": "revPBE+D3", "program": "our DFT code", "structure_from": "revPBE+D3", "calculation": "lattice dynamics at Γ", "qualified_as": {"highest phonon at Γ with LO–TO splitting": "the same as without the splitting, since it is a metal in revPBE+D3", "LO phonon at Γ": "the same as its TO mode, since it is a metal in this method"}, "values": {"highest phonon at Γ without LO–TO splitting": 556, "highest phonon at Γ with LO–TO splitting": 556, "TO phonon at Γ": 556, "LO phonon at Γ": 556}, "vCPU_hours": 0.043, "longest_run": "Our DFT code, revPBE+D3 DFPT Γ-point phonons with their ground state (2 atoms, 21×21×21 k-mesh): 39 s on 4 vCPUs (Intel Xeon)"}, {"method": "rVV10", "program": "VASP 6.6.1", "structure_from": "rVV10", "calculation": "lattice dynamics at Γ", "qualified_as": {"highest phonon at Γ with LO–TO splitting": "the same as without the splitting, since it is a metal in rVV10", "LO phonon at Γ": "the same as its TO mode, since it is a metal in this method"}, "values": {"highest phonon at Γ without LO–TO splitting": 498, "highest phonon at Γ with LO–TO splitting": 498, "TO phonon at Γ": 498, "LO phonon at Γ": 498}}, {"method": "vdW-DF-cx", "program": "VASP 6.6.1", "structure_from": "vdW-DF-cx", "calculation": "lattice dynamics at Γ", "qualified_as": {"highest phonon at Γ with LO–TO splitting": "the same as without the splitting, since it is a metal in vdW-DF-cx", "LO phonon at Γ": "the same as its TO mode, since it is a metal in this method"}, "values": {"highest phonon at Γ without LO–TO splitting": 539, "highest phonon at Γ with LO–TO splitting": 539, "TO phonon at Γ": 539, "LO phonon at Γ": 539}}, {"method": "vdW-DF2", "program": "VASP 6.6.1", "structure_from": "vdW-DF2", "calculation": "lattice dynamics at Γ", "qualified_as": {"highest phonon at Γ with LO–TO splitting": "the same as without the splitting, since it is a metal in vdW-DF2", "LO phonon at Γ": "the same as its TO mode, since it is a metal in this method"}, "values": {"highest phonon at Γ without LO–TO splitting": 458, "highest phonon at Γ with LO–TO splitting": 458, "TO phonon at Γ": 458, "LO phonon at Γ": 458}}, {"method": "vdW-DF3-opt2", "program": "VASP 6.6.1", "structure_from": "vdW-DF3-opt2", "calculation": "lattice dynamics at Γ", "qualified_as": {"highest phonon at Γ with LO–TO splitting": "the same as without the splitting, since it is a metal in vdW-DF3-opt2", "LO phonon at Γ": "the same as its TO mode, since it is a metal in this method"}, "values": {"highest phonon at Γ without LO–TO splitting": 532, "highest phonon at Γ with LO–TO splitting": 532, "TO phonon at Γ": 532, "LO phonon at Γ": 532}}], "meta-GGAs": [{"method": "LAK", "program": "VASP 6.6.1", "structure_from": "LAK", "calculation": "lattice dynamics at Γ", "qualified_as": {"highest phonon at Γ with LO–TO splitting": "the same as without the splitting, since it is a metal in LAK", "LO phonon at Γ": "the same as its TO mode, since it is a metal in this method"}, "values": {"highest phonon at Γ without LO–TO splitting": 502, "highest phonon at Γ with LO–TO splitting": 502, "TO phonon at Γ": 502, "LO phonon at Γ": 502}}, {"method": "MS2", "program": "VASP 6.6.1", "structure_from": "MS2", "calculation": "lattice dynamics at Γ", "qualified_as": {"highest phonon at Γ with LO–TO splitting": "the same as without the splitting, since it is a metal in MS2", "LO phonon at Γ": "the same as its TO mode, since it is a metal in this method"}, "values": {"highest phonon at Γ without LO–TO splitting": 544, "highest phonon at Γ with LO–TO splitting": 544, "TO phonon at Γ": 544, "LO phonon at Γ": 544}}, {"method": "OFR2", "program": "VASP 6.6.1", "structure_from": "OFR2", "calculation": "lattice dynamics at Γ", "qualified_as": {"highest phonon at Γ with LO–TO splitting": "the same as without the splitting, since it is a metal in OFR2", "LO phonon at Γ": "the same as its TO mode, since it is a metal in this method"}, "values": {"highest phonon at Γ without LO–TO splitting": 521, "highest phonon at Γ with LO–TO splitting": 521, "TO phonon at Γ": 521, "LO phonon at Γ": 521}}, {"method": "revTPSS", "program": "VASP 6.6.1", "structure_from": "revTPSS", "calculation": "lattice dynamics at Γ", "qualified_as": {"highest phonon at Γ with LO–TO splitting": "the same as without the splitting, since it is a metal in revTPSS", "LO phonon at Γ": "the same as its TO mode, since it is a metal in this method"}, "values": {"highest phonon at Γ without LO–TO splitting": 547, "highest phonon at Γ with LO–TO splitting": 547, "TO phonon at Γ": 547, "LO phonon at Γ": 547}}, {"method": "r²SCAN", "program": "our DFT code", "structure_from": "r²SCAN", "calculation": "lattice dynamics at Γ", "qualified_as": {"highest phonon at Γ with LO–TO splitting": "the same as without the splitting, since it is a metal in r²SCAN", "LO phonon at Γ": "the same as its TO mode, since it is a metal in this method"}, "values": {"highest phonon at Γ without LO–TO splitting": 511, "highest phonon at Γ with LO–TO splitting": 511, "TO phonon at Γ": 511, "LO phonon at Γ": 511}, "vCPU_hours": 0.053, "longest_run": "Our DFT code, r²SCAN DFPT Γ-point phonons with their ground state (2 atoms, 21×21×21 k-mesh): 12 s on 16 vCPUs (AMD EPYC)"}, {"method": "r²SCAN+D3", "program": "our DFT code", "structure_from": "r²SCAN+D3", "calculation": "lattice dynamics at Γ", "qualified_as": {"highest phonon at Γ with LO–TO splitting": "the same as without the splitting, since it is a metal in r²SCAN+D3", "LO phonon at Γ": "the same as its TO mode, since it is a metal in this method"}, "values": {"highest phonon at Γ without LO–TO splitting": 522, "highest phonon at Γ with LO–TO splitting": 522, "TO phonon at Γ": 522, "LO phonon at Γ": 522}, "vCPU_hours": 0.067, "longest_run": "Our DFT code, r²SCAN+D3 DFPT Γ-point phonons with their ground state (2 atoms, 21×21×21 k-mesh): 15 s on 16 vCPUs (Intel Xeon)"}, {"method": "r²SCAN+D4", "program": "our DFT code", "structure_from": "r²SCAN+D4", "calculation": "lattice dynamics at Γ", "qualified_as": {"highest phonon at Γ with LO–TO splitting": "the same as without the splitting, since it is a metal in r²SCAN+D4", "LO phonon at Γ": "the same as its TO mode, since it is a metal in this method"}, "values": {"highest phonon at Γ without LO–TO splitting": 516, "highest phonon at Γ with LO–TO splitting": 516, "TO phonon at Γ": 516, "LO phonon at Γ": 516}, "vCPU_hours": 0.027, "longest_run": "Our DFT code, r²SCAN+D4 finite-difference Γ-point phonons with their ground state (2 atoms, 21×21×21 k-mesh): 6 s on 16 vCPUs (AMD EPYC)"}, {"method": "r²SCAN+rVV10", "program": "our DFT code", "structure_from": "r²SCAN+rVV10", "calculation": "lattice dynamics at Γ", "qualified_as": {"highest phonon at Γ with LO–TO splitting": "the same as without the splitting, since it is a metal in r²SCAN+rVV10", "LO phonon at Γ": "the same as its TO mode, since it is a metal in this method"}, "values": {"highest phonon at Γ without LO–TO splitting": 519, "highest phonon at Γ with LO–TO splitting": 519, "TO phonon at Γ": 519, "LO phonon at Γ": 519}, "vCPU_hours": 0.071, "longest_run": "Our DFT code, r²SCAN+rVV10 finite-difference Γ-point phonons with their ground state (2 atoms, 21×21×21 k-mesh): 16 s on 16 vCPUs (Intel Xeon)"}, {"method": "r²SCAN-L", "program": "VASP 6.6.1", "structure_from": "r²SCAN-L", "calculation": "lattice dynamics at Γ", "qualified_as": {"highest phonon at Γ with LO–TO splitting": "the same as without the splitting, since it is a metal in r²SCAN-L", "LO phonon at Γ": "the same as its TO mode, since it is a metal in this method"}, "values": {"highest phonon at Γ without LO–TO splitting": 506, "highest phonon at Γ with LO–TO splitting": 506, "TO phonon at Γ": 506, "LO phonon at Γ": 506}}, {"method": "SCAN", "program": "VASP 6.6.1", "structure_from": "SCAN", "calculation": "lattice dynamics at Γ", "qualified_as": {"highest phonon at Γ with LO–TO splitting": "the same as without the splitting, since it is a metal in SCAN", "LO phonon at Γ": "the same as its TO mode, since it is a metal in this method"}, "values": {"highest phonon at Γ without LO–TO splitting": 520, "highest phonon at Γ with LO–TO splitting": 520, "TO phonon at Γ": 520, "LO phonon at Γ": 520}}], "hybrid functionals": [{"method": "HSE06", "program": "our DFT code", "structure_from": "HSE06", "calculation": "lattice dynamics at Γ", "qualified_as": {"highest phonon at Γ with LO–TO splitting": "the same as without the splitting, since it is a metal in HSE06", "LO phonon at Γ": "the same as its TO mode, since it is a metal in this method"}, "values": {"highest phonon at Γ without LO–TO splitting": 547, "highest phonon at Γ with LO–TO splitting": 547, "TO phonon at Γ": 547, "LO phonon at Γ": 547}, "vCPU_hours": 0.51, "longest_run": "Our DFT code, HSE06 finite-difference Γ-point phonons with their ground state (2 atoms, 21×21×21 k-mesh): 56 s on 32 vCPUs (AMD EPYC)"}, {"method": "HSE06+D3", "program": "our DFT code", "structure_from": "HSE06+D3", "calculation": "lattice dynamics at Γ", "qualified_as": {"highest phonon at Γ with LO–TO splitting": "the same as without the splitting, since it is a metal in HSE06+D3", "LO phonon at Γ": "the same as its TO mode, since it is a metal in this method"}, "values": {"highest phonon at Γ without LO–TO splitting": 580, "highest phonon at Γ with LO–TO splitting": 580, "TO phonon at Γ": 580, "LO phonon at Γ": 580}, "vCPU_hours": 0.88, "longest_run": "Our DFT code, HSE06+D3 finite-difference Γ-point phonons with their ground state (2 atoms, 21×21×21 k-mesh): 98 s on 32 vCPUs (Intel Xeon)"}, {"method": "HSEsol", "program": "our DFT code", "structure_from": "HSEsol", "calculation": "lattice dynamics at Γ", "qualified_as": {"highest phonon at Γ with LO–TO splitting": "the same as without the splitting, since it is a metal in HSEsol", "LO phonon at Γ": "the same as its TO mode, since it is a metal in this method"}, "values": {"highest phonon at Γ without LO–TO splitting": 562, "highest phonon at Γ with LO–TO splitting": 562, "TO phonon at Γ": 562, "LO phonon at Γ": 562}, "vCPU_hours": 0.49, "longest_run": "Our DFT code, HSEsol finite-difference Γ-point phonons with their ground state (2 atoms, 21×21×21 k-mesh): 54 s on 32 vCPUs (AMD EPYC)"}, {"method": "PBE0", "program": "our DFT code", "structure_from": "PBE0", "calculation": "lattice dynamics at Γ", "qualified_as": {"highest phonon at Γ with LO–TO splitting": "the same as without the splitting, since it is a metal in PBE0", "LO phonon at Γ": "the same as its TO mode, since it is a metal in this method"}, "values": {"highest phonon at Γ without LO–TO splitting": 549, "highest phonon at Γ with LO–TO splitting": 549, "TO phonon at Γ": 549, "LO phonon at Γ": 549}, "vCPU_hours": 1.2, "longest_run": "Our DFT code, PBE0 finite-difference Γ-point phonons with their ground state (2 atoms, 21×21×21 k-mesh): 2.3 min on 32 vCPUs (Intel Xeon)"}, {"method": "r²SCANh", "program": "our DFT code", "structure_from": "r²SCANh", "calculation": "lattice dynamics at Γ", "qualified_as": {"highest phonon at Γ with LO–TO splitting": "the same as without the splitting, since it is a metal in r²SCANh", "LO phonon at Γ": "the same as its TO mode, since it is a metal in this method"}, "values": {"highest phonon at Γ without LO–TO splitting": 522, "highest phonon at Γ with LO–TO splitting": 522, "TO phonon at Γ": 522, "LO phonon at Γ": 522}, "vCPU_hours": 0.61, "longest_run": "Our DFT code, r²SCANh finite-difference Γ-point phonons with their ground state (2 atoms, 21×21×21 k-mesh): 68 s on 32 vCPUs (AMD EPYC)"}]}}